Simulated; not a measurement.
{"material": "amorphous Al₂Ba₂O₅ on 4H-SiC", "family": "amorphous insulators on GaN and silicon carbide", "design": {"channel": "4H-SiC", "host": "Al", "guest": "Ba", "share": 0.5, "nitrogen": 0}, "what": "one periodic stack of amorphous Al₂Ba₂O₅ and 4H-SiC(0001), with two interfaces", "formula": "Al22Ba22C120H24O67Si120", "method": "Quenched from the melt with the learned potential PET-MAD, and partly relaxed in r²SCAN with the channel's inner planes held. The barriers use this stack's line-up, HSE06 edges for the channel, and dielectric-dependent PBE0 edges for the vibrating glass. The channel is two mirrored halves, whose backs are capped with hydrogen and face each other across a gap.", "check_against_measurements": {"summary": "Barriers for holes were compared with 18 photoemission values from three groups, mostly of simple oxides on GaN. A change of insulator within one group's values was 0.63 eV off, against 1.03 eV for predicting no change, but among the metal oxides alone it was hardly better than predicting no change. Barriers for electrons failed the same check (1.6 eV off, no better than no change), and oxynitrides, the interface's own dipole and the other properties are unchecked.", "properties": {"barrier for holes": {"bar": "missed, with an error in a change of 0.63 eV, where 0.5 was allowed and predicting no change gives 1.03", "least_change_taken_as_resolved": "0.65 eV"}}, "failed": {"barrier for electrons": "an error in a change of 1.63 eV, against a bar of 0.50 and 1.60 for predicting no change"}}, "known_limit": "Against 12 measured cases on GaN and SiC, ten of this method's conduction edges were within about 0.8 eV, as often high as low. MgO's was about 3 eV too low, and that of an oxide of Al and Ti 1.5 eV too high. So a change in the barrier for electrons between insulators was no better than predicting none.", "caveats": ["By our own rule, a cell is partly crystallised if its cations' strongest Bragg peak is over half a perfect crystal's. Glassy ones have 0.15 to 0.4 of it, and some lie between.", "The hybrid's gaps of these glasses can miss those of real films by about 2 eV either way. Silica's is 9.9 eV against a measured 8.9 (Afanas'ev and Stesmans, 2000), and MgO's barriers on GaN are 2.3 eV for holes and 0.1 for electrons, against a measured 1.2 and 2.8 (Supardan and colleagues, 2019)."], "against_photoemission": "This very pair wasn't compared. In the check's Al₂O₃ on 4H-SiC, the insulator's conduction edge over the channel's valence edge is 0.82 eV below one group's measured value, and the barrier for holes is 0.71 eV above one group's measured value. In the check's Al₂Hf₂O₇ on 4H-SiC, the insulator's conduction edge over the channel's valence edge is 0.24 eV below one group's measured value, and the barrier for holes is 1.01 eV above one group's measured value. This design may miss by another amount.", "quench_ps": 13.8, "partly_crystallised": false, "strongest_bragg_peak_of_the_cations": 0.218, "barriers_ev": {"electrons": 0.211, "holes": 2.206}, "r2scan_gap_at_one_k_point_ev": 1.599, "largest_force_left_ev_angstrom": 0.198, "structure_from_learned_potential": {"lattice_angstrom": [[9.228, 5.328, 0.0], [-9.228, 5.328, 0.0], [0.0, 0.0, 50.301]], "sites_fractional": [["Si", 0.0038, 0.5069, 0.5472], ["Si", 0.1712, 0.8399, 0.5465], ["Si", 0.0003, 0.0016, 0.5369], ["Si", 0.1606, 0.3319, 0.5469], ["Si", 0.3355, 0.6758, 0.5452], ["Si", 0.328, 0.1653, 0.5456], ["Si", 0.4996, 0.5049, 0.5456], ["Si", 0.6631, 0.8329, 0.5448], ["Si", 0.5024, 0.0089, 0.5444], ["Si", 0.6646, 0.3379, 0.5454], ["Si", 0.8293, 0.6673, 0.5458], ["Si", 0.832, 0.1733, 0.546], ["C", 0.1683, 0.6719, 0.533], ["C", 0.3339, 0.0036, 0.5321], ["C", 0.1647, 0.1699, 0.5315], ["C", 0.3302, 0.5023, 0.534], ["C", 0.5024, 0.8389, 0.5319], ["C", 0.4962, 0.336, 0.5329], ["C", 0.6661, 0.67, 0.5321], ["C", 0.8313, 0.0018, 0.5334], ["C", 0.6681, 0.1728, 0.532], ["C", 0.8349, 0.5046, 0.5333], ["C", 0.9992, 0.8334, 0.5328], ["C", 0.9992, 0.3372, 0.5332], ["Si", 0.1671, 0.6673, 0.4954], ["Si", 0.3338, 0.0005, 0.495], ["Si", 0.1674, 0.1684, 0.494], ["Si", 0.3323, 0.5003, 0.4957], ["Si", 0.4999, 0.8337, 0.4947], ["Si", 0.4995, 0.3337, 0.4954], ["Si", 0.6661, 0.6665, 0.4948], ["Si", 0.832, 0.0003, 0.4943], ["Si", 0.6671, 0.1684, 0.4949], ["Si", 0.8336, 0.5005, 0.4955], ["Si", 0.0, 0.8321, 0.4944], ["Si", 0.9998, 0.3349, 0.4956], ["C", 0.1667, 0.5, 0.4823], ["C", 0.3333, 0.8333, 0.4823], ["C", 0.1667, 1.0, 0.4823], ["C", 0.3333, 0.3333, 0.4823], ["C", 0.5, 0.6667, 0.4823], ["C", 0.5, 0.1667, 0.4823], ["C", 0.6667, 0.5, 0.4823], ["C", 0.8333, 0.8333, 0.4823], ["C", 0.6667, 1.0, 0.4823], ["C", 0.8333, 0.3333, 0.4823], ["C", 0.0, 0.6667, 0.4823], ["C", 0.0, 0.1667, 0.4823], ["Si", 0.1667, 0.5, 0.4447], ["Si", 0.3333, 0.8333, 0.4447], ["Si", 0.1667, 1.0, 0.4447], ["Si", 0.3333, 0.3333, 0.4447], ["Si", 0.5, 0.6667, 0.4447], ["Si", 0.5, 0.1667, 0.4447], ["Si", 0.6667, 0.5, 0.4447], ["Si", 0.8333, 0.8333, 0.4447], ["Si", 0.6667, 1.0, 0.4447], ["Si", 0.8333, 0.3333, 0.4447], ["Si", 0.0, 0.6667, 0.4447], ["Si", 0.0, 0.1667, 0.4447], ["C", 0.1667, 0.6667, 0.4322], ["C", 0.3333, 0.0, 0.4322], ["C", 0.1667, 0.1667, 0.4322], ["C", 0.3333, 0.5, 0.4322], ["C", 0.5, 0.8333, 0.4322], ["C", 0.5, 0.3333, 0.4322], ["C", 0.6667, 0.6667, 0.4322], ["C", 0.8333, 0.0, 0.4322], ["C", 0.6667, 0.1667, 0.4322], ["C", 0.8333, 0.5, 0.4322], ["C", 0.0, 0.8333, 0.4322], ["C", 0.0, 0.3333, 0.4322], ["Si", 0.1667, 0.6667, 0.3946], ["Si", 0.3333, 0.0, 0.3946], ["Si", 0.1667, 0.1667, 0.3946], ["Si", 0.3333, 0.5, 0.3946], ["Si", 0.5, 0.8333, 0.3946], ["Si", 0.5, 0.3333, 0.3946], ["Si", 0.6667, 0.6667, 0.3946], ["Si", 0.8333, 0.0, 0.3946], ["Si", 0.6667, 0.1667, 0.3946], ["Si", 0.8333, 0.5, 0.3946], ["Si", 0.0, 0.8333, 0.3946], ["Si", 0.0, 0.3333, 0.3946], ["C", 1.0, 0.5, 0.3822], ["C", 0.1667, 0.8333, 0.3822], ["C", 0.0, 0.0, 0.3822], ["C", 0.1667, 0.3333, 0.3822], ["C", 0.3333, 0.6667, 0.3822], ["C", 0.3333, 0.1667, 0.3822], ["C", 0.5, 0.5, 0.3822], ["C", 0.6667, 0.8333, 0.3822], ["C", 0.5, 1.0, 0.3822], ["C", 0.6667, 0.3333, 0.3822], ["C", 0.8333, 0.6667, 0.3822], ["C", 0.8333, 0.1667, 0.3822], ["Si", 1.0, 0.5, 0.3446], ["Si", 0.1667, 0.8333, 0.3446], ["Si", 0.0, 0.0, 0.3446], ["Si", 0.1667, 0.3333, 0.3446], ["Si", 0.3333, 0.6667, 0.3446], ["Si", 0.3333, 0.1667, 0.3446], ["Si", 0.5, 0.5, 0.3446], ["Si", 0.6667, 0.8333, 0.3446], ["Si", 0.5, 1.0, 0.3446], ["Si", 0.6667, 0.3333, 0.3446], ["Si", 0.8333, 0.6667, 0.3446], ["Si", 0.8333, 0.1667, 0.3446], ["C", 0.1667, 0.6667, 0.332], ["C", 0.3333, 0.0, 0.332], ["C", 0.1667, 0.1667, 0.332], ["C", 0.3333, 0.5, 0.332], ["C", 0.5, 0.8333, 0.332], ["C", 0.5, 0.3333, 0.332], ["C", 0.6667, 0.6667, 0.332], ["C", 0.8333, 0.0, 0.332], ["C", 0.6667, 0.1667, 0.332], ["C", 0.8333, 0.5, 0.332], ["C", 0.0, 0.8333, 0.332], ["C", 0.0, 0.3333, 0.332], ["H", 0.1667, 0.6667, 0.3108], ["H", 0.3333, 0.0, 0.3108], ["H", 0.1667, 0.1667, 0.3108], ["H", 0.3333, 0.5, 0.3108], ["H", 0.5, 0.8333, 0.3108], ["H", 0.5, 0.3333, 0.3108], ["H", 0.6667, 0.6667, 0.3108], ["H", 0.8333, 0.0, 0.3108], ["H", 0.6667, 0.1667, 0.3108], ["H", 0.8333, 0.5, 0.3108], ["H", 0.0, 0.8333, 0.3108], ["H", 0.0, 0.3333, 0.3108], ["Si", 0.0002, 0.5031, 0.0006], ["Si", 0.1686, 0.835, 0.0014], ["Si", 0.0006, 0.0015, 0.0016], ["Si", 0.1667, 0.3347, 0.0016], ["Si", 0.3323, 0.6667, 0.9999], ["Si", 0.3311, 0.1676, 0.9974], ["Si", 0.5019, 0.5037, 0.9996], ["Si", 0.6668, 0.8365, 0.0015], ["Si", 0.5012, 0.002, 0.9997], ["Si", 0.6686, 0.3357, 0.9976], ["Si", 0.8327, 0.6702, 0.9987], ["Si", 0.8329, 0.1689, 0.0027], ["C", 0.1676, 0.6674, 0.0134], ["C", 0.3354, 0.0033, 0.0119], ["C", 0.1672, 0.168, 0.0131], ["C", 0.3343, 0.5015, 0.0123], ["C", 0.4989, 0.8337, 0.0124], ["C", 0.5001, 0.3347, 0.0107], ["C", 0.6679, 0.67, 0.0126], ["C", 0.833, 0.0013, 0.0137], ["C", 0.6664, 0.169, 0.0126], ["C", 0.8333, 0.5037, 0.0116], ["C", 0.9997, 0.834, 0.0123], ["C", 0.9995, 0.3359, 0.0132], ["Si", 0.1669, 0.6667, 0.0504], ["Si", 0.3341, 0.0013, 0.0497], ["Si", 0.1675, 0.1669, 0.0502], ["Si", 0.3338, 0.5003, 0.05], ["Si", 0.4994, 0.8332, 0.0501], ["Si", 0.4999, 0.3332, 0.049], ["Si", 0.6669, 0.6669, 0.0501], ["Si", 0.8331, 1.0, 0.0509], ["Si", 0.6662, 0.1674, 0.05], ["Si", 0.8329, 0.5008, 0.0495], ["Si", 0.9997, 0.833, 0.0501], ["Si", 0.9998, 0.3339, 0.0506], ["C", 0.1667, 0.5, 0.0625], ["C", 0.3333, 0.8333, 0.0625], ["C", 0.1667, 1.0, 0.0625], ["C", 0.3333, 0.3333, 0.0625], ["C", 0.5, 0.6667, 0.0625], ["C", 0.5, 0.1667, 0.0625], ["C", 0.6667, 0.5, 0.0625], ["C", 0.8333, 0.8333, 0.0625], ["C", 0.6667, 1.0, 0.0625], ["C", 0.8333, 0.3333, 0.0625], ["C", 0.0, 0.6667, 0.0625], ["C", 0.0, 0.1667, 0.0625], ["Si", 0.1667, 0.5, 0.1001], ["Si", 0.3333, 0.8333, 0.1001], ["Si", 0.1667, 1.0, 0.1001], ["Si", 0.3333, 0.3333, 0.1001], ["Si", 0.5, 0.6667, 0.1001], ["Si", 0.5, 0.1667, 0.1001], ["Si", 0.6667, 0.5, 0.1001], ["Si", 0.8333, 0.8333, 0.1001], ["Si", 0.6667, 1.0, 0.1001], ["Si", 0.8333, 0.3333, 0.1001], ["Si", 0.0, 0.6667, 0.1001], ["Si", 0.0, 0.1667, 0.1001], ["C", 0.1667, 0.6667, 0.1127], ["C", 0.3333, 0.0, 0.1127], ["C", 0.1667, 0.1667, 0.1127], ["C", 0.3333, 0.5, 0.1127], ["C", 0.5, 0.8333, 0.1127], ["C", 0.5, 0.3333, 0.1127], ["C", 0.6667, 0.6667, 0.1127], ["C", 0.8333, 0.0, 0.1127], ["C", 0.6667, 0.1667, 0.1127], ["C", 0.8333, 0.5, 0.1127], ["C", 0.0, 0.8333, 0.1127], ["C", 0.0, 0.3333, 0.1127], ["Si", 0.1667, 0.6667, 0.1502], ["Si", 0.3333, 0.0, 0.1502], ["Si", 0.1667, 0.1667, 0.1502], ["Si", 0.3333, 0.5, 0.1502], ["Si", 0.5, 0.8333, 0.1502], ["Si", 0.5, 0.3333, 0.1502], ["Si", 0.6667, 0.6667, 0.1502], ["Si", 0.8333, 0.0, 0.1502], ["Si", 0.6667, 0.1667, 0.1502], ["Si", 0.8333, 0.5, 0.1502], ["Si", 0.0, 0.8333, 0.1502], ["Si", 0.0, 0.3333, 0.1502], ["C", 1.0, 0.5, 0.1626], ["C", 0.1667, 0.8333, 0.1626], ["C", 0.0, 0.0, 0.1626], ["C", 0.1667, 0.3333, 0.1626], ["C", 0.3333, 0.6667, 0.1626], ["C", 0.3333, 0.1667, 0.1626], ["C", 0.5, 0.5, 0.1626], ["C", 0.6667, 0.8333, 0.1626], ["C", 0.5, 1.0, 0.1626], ["C", 0.6667, 0.3333, 0.1626], ["C", 0.8333, 0.6667, 0.1626], ["C", 0.8333, 0.1667, 0.1626], ["Si", 1.0, 0.5, 0.2002], ["Si", 0.1667, 0.8333, 0.2002], ["Si", 0.0, 0.0, 0.2002], ["Si", 0.1667, 0.3333, 0.2002], ["Si", 0.3333, 0.6667, 0.2002], ["Si", 0.3333, 0.1667, 0.2002], ["Si", 0.5, 0.5, 0.2002], ["Si", 0.6667, 0.8333, 0.2002], ["Si", 0.5, 1.0, 0.2002], ["Si", 0.6667, 0.3333, 0.2002], ["Si", 0.8333, 0.6667, 0.2002], ["Si", 0.8333, 0.1667, 0.2002], ["C", 0.1667, 0.6667, 0.2128], ["C", 0.3333, 0.0, 0.2128], ["C", 0.1667, 0.1667, 0.2128], ["C", 0.3333, 0.5, 0.2128], ["C", 0.5, 0.8333, 0.2128], ["C", 0.5, 0.3333, 0.2128], ["C", 0.6667, 0.6667, 0.2128], ["C", 0.8333, 0.0, 0.2128], ["C", 0.6667, 0.1667, 0.2128], ["C", 0.8333, 0.5, 0.2128], ["C", 0.0, 0.8333, 0.2128], ["C", 0.0, 0.3333, 0.2128], ["H", 0.1667, 0.6667, 0.234], ["H", 0.3333, 0.0, 0.234], ["H", 0.1667, 0.1667, 0.234], ["H", 0.3333, 0.5, 0.234], ["H", 0.5, 0.8333, 0.234], ["H", 0.5, 0.3333, 0.234], ["H", 0.6667, 0.6667, 0.234], ["H", 0.8333, 0.0, 0.234], ["H", 0.6667, 0.1667, 0.234], ["H", 0.8333, 0.5, 0.234], ["H", 0.0, 0.8333, 0.234], ["H", 0.0, 0.3333, 0.234], ["Ba", 0.6766, 0.1485, 0.8442], ["Al", 0.669, 0.7763, 0.8895], ["O", 0.6591, 0.3396, 0.5772], ["O", 0.6195, 0.6763, 0.9193], ["O", 0.6715, 0.8455, 0.9673], ["O", 0.7194, 0.1745, 0.7243], ["O", 0.7259, 0.0665, 0.9216], ["O", 0.5115, 0.8774, 0.6264], ["Ba", 0.0297, 0.7171, 0.615], ["Ba", 0.6721, 0.4782, 0.7226], ["O", 0.151, 0.6025, 0.7944], ["Al", 0.391, 0.3003, 0.7796], ["O", 0.8483, 0.0683, 0.7654], ["Ba", 0.1067, 0.0287, 0.7304], ["O", 0.2189, 0.9429, 0.7638], ["O", 0.4449, 0.7505, 0.7741], ["Al", 0.0584, 0.3627, 0.8632], ["O", 0.3021, 0.2787, 0.7068], ["O", 0.7222, 0.3231, 0.8072], ["Ba", 0.3638, 0.1045, 0.677], ["O", 0.5144, 0.5327, 0.9673], ["Ba", 0.1472, 0.9723, 0.9328], ["Al", 0.7154, 0.6916, 0.6494], ["Ba", 0.5345, 0.0513, 0.7688], ["O", 0.9946, 0.0104, 0.9691], ["O", 0.8079, 0.8051, 0.6219], ["O", 0.5208, 0.9994, 0.9675], ["Al", 0.6639, 0.4141, 0.7859], ["O", 0.1643, 0.8448, 0.5779], ["O", 0.1268, 0.5344, 0.6475], ["Al", 0.8734, 0.0875, 0.9027], ["O", 0.0308, 0.1719, 0.9229], ["O", 0.9396, 0.5586, 0.7061], ["O", 0.166, 0.8216, 0.969], ["O", 0.8804, 0.7809, 0.7129], ["O", 0.1443, 0.8614, 0.6869], ["O", 0.15, 0.3256, 0.9691], ["O", 0.15, 0.3123, 0.5787], ["Ba", 0.842, 0.3981, 0.9284], ["Ba", 0.274, 0.5082, 0.6105], ["Al", 0.5731, 0.7899, 0.8447], ["O", 0.6999, 0.937, 0.826], ["O", 0.1483, 0.6793, 0.9208], ["Ba", 0.9497, 0.3585, 0.6796], ["O", 0.5298, 0.4573, 0.7979], ["Al", 0.2245, 0.9697, 0.7987], ["O", 0.5503, 0.8414, 0.8774], ["O", 0.0018, 0.4904, 0.8596], ["O", 0.6101, 0.7023, 0.7342], ["O", 0.6437, 0.6817, 0.8583], ["Al", 0.4487, 0.7078, 0.7403], ["Ba", 0.2508, 0.7044, 0.8747], ["O", 0.8282, 0.1623, 0.5778], ["Ba", 0.9399, 0.0633, 0.6081], ["Al", 0.6708, 0.0064, 0.9531], ["O", 0.8012, 0.1351, 0.642], ["Al", 0.8605, 0.1362, 0.7339], ["O", 0.7815, 0.9863, 0.71], ["Ba", 0.8227, 0.3377, 0.6107], ["O", 0.2997, 0.1539, 0.5766], ["O", 0.5164, 0.5299, 0.5778], ["Al", 0.7293, 0.8003, 0.7073], ["O", 0.5336, 0.2935, 0.7616], ["O", 0.5121, 0.0087, 0.5766], ["Al", 0.6659, 0.6829, 0.9523], ["O", 0.4039, 0.6829, 0.8295], ["Ba", 0.9638, 0.0101, 0.8423], ["O", 0.8175, 0.6753, 0.5781], ["Ba", 0.3866, 0.4268, 0.8411], ["O", 0.0954, 0.2889, 0.8345], ["O", 0.4768, 0.8689, 0.7246], ["O", 0.8383, 0.155, 0.969], ["Ba", 0.4662, 0.3, 0.6091], ["O", 0.0553, 0.879, 0.815], ["Al", 0.0049, 0.1681, 0.9563], ["O", 0.3071, 0.1621, 0.8036], ["O", 0.266, 0.3254, 0.7612], ["O", 0.0155, 0.5149, 0.9679], ["O", 0.2976, 0.5568, 0.7259], ["O", 0.3111, 0.1561, 0.9657], ["Ba", 0.0896, 0.6751, 0.7482], ["O", 0.5552, 0.1757, 0.6397], ["Al", 0.6227, 0.0065, 0.7071], ["Ba", 0.316, 0.4681, 0.9287], ["O", 0.9014, 0.2052, 0.8765], ["O", 0.8454, 0.6481, 0.6615], ["O", 0.3584, 0.7053, 0.5778], ["O", 0.6402, 0.7319, 0.6773], ["O", 0.6524, 0.8274, 0.5789], ["Al", 0.6724, 0.6765, 0.597], ["O", 0.8506, 0.9207, 0.892], ["O", 0.0394, 0.2716, 0.726], ["O", 0.5734, 0.5734, 0.6274], ["O", 0.2261, 0.4518, 0.8809], ["O", 0.3168, 0.6616, 0.9672], ["Al", 0.6109, 0.0466, 0.644], ["O", 0.6848, 0.3365, 0.966], ["O", 0.5431, 0.9961, 0.6772], ["O", 0.8183, 0.6817, 0.9661], ["O", 0.8071, 0.5676, 0.7711], ["Al", 0.2389, 0.3676, 0.7277], ["Ba", 0.05, 0.3259, 0.7873], ["Al", 0.3317, 0.732, 0.8018], ["O", 0.0142, 0.5155, 0.5793], ["Al", 0.1681, 0.673, 0.9542], ["O", 0.3454, 0.9034, 0.81], ["Ba", 0.721, 0.7839, 0.7821], ["Al", 0.5077, 0.8634, 0.5921], ["Ba", 0.9444, 0.6035, 0.8215], ["Ba", 0.3612, 0.7108, 0.6738], ["Al", 0.9636, 0.7153, 0.6891]]}, "structure_after_r2scan": {"lattice_angstrom": [[9.228, 5.328, 0.0], [-9.228, 5.328, 0.0], [0.0, 0.0, 50.301]], "sites_fractional": [["Si", 0.0023, 0.5037, 0.5465], ["Si", 0.1701, 0.8391, 0.5459], ["Si", 0.001, 0.9996, 0.5364], ["Si", 0.1576, 0.3279, 0.5462], ["Si", 0.3341, 0.6718, 0.5453], ["Si", 0.3294, 0.1656, 0.5457], ["Si", 0.5008, 0.5014, 0.5454], ["Si", 0.6634, 0.829, 0.5445], ["Si", 0.5014, 0.0048, 0.5449], ["Si", 0.6671, 0.3351, 0.5455], ["Si", 0.8301, 0.6651, 0.5447], ["Si", 0.8311, 0.1691, 0.5454], ["C", 0.168, 0.6702, 0.533], ["C", 0.3346, 0.0027, 0.5324], ["C", 0.1655, 0.168, 0.5313], ["C", 0.33, 0.4992, 0.5342], ["C", 0.5017, 0.8357, 0.5322], ["C", 0.4983, 0.3339, 0.533], ["C", 0.6658, 0.667, 0.5318], ["C", 0.8314, 0.9987, 0.533], ["C", 0.6668, 0.1688, 0.5321], ["C", 0.8347, 0.502, 0.5328], ["C", 0.9989, 0.8314, 0.532], ["C", 0.9975, 0.3345, 0.5327], ["Si", 0.1672, 0.6672, 0.4955], ["Si", 0.3343, 0.0005, 0.4952], ["Si", 0.1675, 0.1678, 0.4939], ["Si", 0.3321, 0.4997, 0.4958], ["Si", 0.4999, 0.8332, 0.4949], ["Si", 0.4999, 0.3331, 0.4954], ["Si", 0.6659, 0.666, 0.4947], ["Si", 0.8322, 0.9997, 0.4941], ["Si", 0.6667, 0.1678, 0.495], ["Si", 0.8334, 0.4998, 0.4953], ["Si", 0.0, 0.8319, 0.494], ["Si", 0.9994, 0.3343, 0.4954], ["C", 0.1667, 0.5, 0.4823], ["C", 0.3333, 0.8333, 0.4823], ["C", 0.1667, 1.0, 0.4823], ["C", 0.3333, 0.3333, 0.4823], ["C", 0.5, 0.6667, 0.4823], ["C", 0.5, 0.1667, 0.4823], ["C", 0.6667, 0.5, 0.4823], ["C", 0.8333, 0.8333, 0.4823], ["C", 0.6667, 1.0, 0.4823], ["C", 0.8333, 0.3333, 0.4823], ["C", 0.0, 0.6667, 0.4823], ["C", 0.0, 0.1667, 0.4823], ["Si", 0.1667, 0.5, 0.4447], ["Si", 0.3333, 0.8333, 0.4447], ["Si", 0.1667, 1.0, 0.4447], ["Si", 0.3333, 0.3333, 0.4447], ["Si", 0.5, 0.6667, 0.4447], ["Si", 0.5, 0.1667, 0.4447], ["Si", 0.6667, 0.5, 0.4447], ["Si", 0.8333, 0.8333, 0.4447], ["Si", 0.6667, 1.0, 0.4447], ["Si", 0.8333, 0.3333, 0.4447], ["Si", 0.0, 0.6667, 0.4447], ["Si", 0.0, 0.1667, 0.4447], ["C", 0.1667, 0.6667, 0.4322], ["C", 0.3333, 0.0, 0.4322], ["C", 0.1667, 0.1667, 0.4322], ["C", 0.3333, 0.5, 0.4322], ["C", 0.5, 0.8333, 0.4322], ["C", 0.5, 0.3333, 0.4322], ["C", 0.6667, 0.6667, 0.4322], ["C", 0.8333, 0.0, 0.4322], ["C", 0.6667, 0.1667, 0.4322], ["C", 0.8333, 0.5, 0.4322], ["C", 0.0, 0.8333, 0.4322], ["C", 0.0, 0.3333, 0.4322], ["Si", 0.1667, 0.6667, 0.3946], ["Si", 0.3333, 0.0, 0.3946], ["Si", 0.1667, 0.1667, 0.3946], ["Si", 0.3333, 0.5, 0.3946], ["Si", 0.5, 0.8333, 0.3946], ["Si", 0.5, 0.3333, 0.3946], ["Si", 0.6667, 0.6667, 0.3946], ["Si", 0.8333, 0.0, 0.3946], ["Si", 0.6667, 0.1667, 0.3946], ["Si", 0.8333, 0.5, 0.3946], ["Si", 0.0, 0.8333, 0.3946], ["Si", 0.0, 0.3333, 0.3946], ["C", 1.0, 0.5, 0.3822], ["C", 0.1667, 0.8333, 0.3822], ["C", 0.0, 0.0, 0.3822], ["C", 0.1667, 0.3333, 0.3822], ["C", 0.3333, 0.6667, 0.3822], ["C", 0.3333, 0.1667, 0.3822], ["C", 0.5, 0.5, 0.3822], ["C", 0.6667, 0.8333, 0.3822], ["C", 0.5, 1.0, 0.3822], ["C", 0.6667, 0.3333, 0.3822], ["C", 0.8333, 0.6667, 0.3822], ["C", 0.8333, 0.1667, 0.3822], ["Si", 1.0, 0.5, 0.3446], ["Si", 0.1667, 0.8333, 0.3446], ["Si", 0.0, 0.0, 0.3446], ["Si", 0.1667, 0.3333, 0.3446], ["Si", 0.3333, 0.6667, 0.3446], ["Si", 0.3333, 0.1667, 0.3446], ["Si", 0.5, 0.5, 0.3446], ["Si", 0.6667, 0.8333, 0.3446], ["Si", 0.5, 1.0, 0.3446], ["Si", 0.6667, 0.3333, 0.3446], ["Si", 0.8333, 0.6667, 0.3446], ["Si", 0.8333, 0.1667, 0.3446], ["C", 0.1667, 0.6667, 0.332], ["C", 0.3333, 0.0, 0.332], ["C", 0.1667, 0.1667, 0.332], ["C", 0.3333, 0.5, 0.332], ["C", 0.5, 0.8333, 0.332], ["C", 0.5, 0.3333, 0.332], ["C", 0.6667, 0.6667, 0.332], ["C", 0.8333, 0.0, 0.332], ["C", 0.6667, 0.1667, 0.332], ["C", 0.8333, 0.5, 0.332], ["C", 0.0, 0.8333, 0.332], ["C", 0.0, 0.3333, 0.332], ["H", 0.1667, 0.6667, 0.3108], ["H", 0.3333, 0.0, 0.3108], ["H", 0.1667, 0.1667, 0.3108], ["H", 0.3333, 0.5, 0.3108], ["H", 0.5, 0.8333, 0.3108], ["H", 0.5, 0.3333, 0.3108], ["H", 0.6667, 0.6667, 0.3108], ["H", 0.8333, 0.0, 0.3108], ["H", 0.6667, 0.1667, 0.3108], ["H", 0.8333, 0.5, 0.3108], ["H", 0.0, 0.8333, 0.3108], ["H", 0.0, 0.3333, 0.3108], ["Si", 0.9998, 0.5006, 0.0009], ["Si", 0.1685, 0.8315, 0.0006], ["Si", 0.0002, 0.9987, 0.0016], ["Si", 0.165, 0.3316, 0.0015], ["Si", 0.3324, 0.6637, 0.9999], ["Si", 0.3308, 0.1662, 0.9972], ["Si", 0.5011, 0.5002, 0.0001], ["Si", 0.6663, 0.833, 0.0015], ["Si", 0.5015, 0.9994, 0.999], ["Si", 0.6672, 0.3332, 0.9979], ["Si", 0.8331, 0.6668, 0.9988], ["Si", 0.8319, 0.1661, 0.0022], ["C", 0.1677, 0.6656, 0.0133], ["C", 0.335, 0.0008, 0.0111], ["C", 0.1667, 0.1658, 0.013], ["C", 0.3332, 0.4984, 0.0123], ["C", 0.4989, 0.8315, 0.0122], ["C", 0.4993, 0.3321, 0.011], ["C", 0.6679, 0.6675, 0.0126], ["C", 0.8324, 0.9989, 0.0134], ["C", 0.6657, 0.1664, 0.0123], ["C", 0.8329, 0.5009, 0.0118], ["C", 0.0006, 0.8318, 0.012], ["C", 0.9983, 0.3331, 0.0131], ["Si", 0.167, 0.6666, 0.0503], ["Si", 0.3341, 0.0007, 0.0493], ["Si", 0.1674, 0.1666, 0.0501], ["Si", 0.3334, 0.4996, 0.05], ["Si", 0.4994, 0.8328, 0.05], ["Si", 0.4996, 0.3326, 0.0491], ["Si", 0.667, 0.6666, 0.0501], ["Si", 0.8329, 0.9996, 0.0507], ["Si", 0.6661, 0.1668, 0.0499], ["Si", 0.8329, 0.5003, 0.0496], ["Si", 0.0, 0.8326, 0.0499], ["Si", 0.9994, 0.3333, 0.0505], ["C", 0.1667, 0.5, 0.0625], ["C", 0.3333, 0.8333, 0.0625], ["C", 0.1667, 1.0, 0.0625], ["C", 0.3333, 0.3333, 0.0625], ["C", 0.5, 0.6667, 0.0625], ["C", 0.5, 0.1667, 0.0625], ["C", 0.6667, 0.5, 0.0625], ["C", 0.8333, 0.8333, 0.0625], ["C", 0.6667, 1.0, 0.0625], ["C", 0.8333, 0.3333, 0.0625], ["C", 0.0, 0.6667, 0.0625], ["C", 0.0, 0.1667, 0.0625], ["Si", 0.1667, 0.5, 0.1001], ["Si", 0.3333, 0.8333, 0.1001], ["Si", 0.1667, 1.0, 0.1001], ["Si", 0.3333, 0.3333, 0.1001], ["Si", 0.5, 0.6667, 0.1001], ["Si", 0.5, 0.1667, 0.1001], ["Si", 0.6667, 0.5, 0.1001], ["Si", 0.8333, 0.8333, 0.1001], ["Si", 0.6667, 1.0, 0.1001], ["Si", 0.8333, 0.3333, 0.1001], ["Si", 0.0, 0.6667, 0.1001], ["Si", 0.0, 0.1667, 0.1001], ["C", 0.1667, 0.6667, 0.1127], ["C", 0.3333, 0.0, 0.1127], ["C", 0.1667, 0.1667, 0.1127], ["C", 0.3333, 0.5, 0.1127], ["C", 0.5, 0.8333, 0.1127], ["C", 0.5, 0.3333, 0.1127], ["C", 0.6667, 0.6667, 0.1127], ["C", 0.8333, 0.0, 0.1127], ["C", 0.6667, 0.1667, 0.1127], ["C", 0.8333, 0.5, 0.1127], ["C", 0.0, 0.8333, 0.1127], ["C", 0.0, 0.3333, 0.1127], ["Si", 0.1667, 0.6667, 0.1502], ["Si", 0.3333, 0.0, 0.1502], ["Si", 0.1667, 0.1667, 0.1502], ["Si", 0.3333, 0.5, 0.1502], ["Si", 0.5, 0.8333, 0.1502], ["Si", 0.5, 0.3333, 0.1502], ["Si", 0.6667, 0.6667, 0.1502], ["Si", 0.8333, 0.0, 0.1502], ["Si", 0.6667, 0.1667, 0.1502], ["Si", 0.8333, 0.5, 0.1502], ["Si", 0.0, 0.8333, 0.1502], ["Si", 0.0, 0.3333, 0.1502], ["C", 1.0, 0.5, 0.1626], ["C", 0.1667, 0.8333, 0.1626], ["C", 0.0, 0.0, 0.1626], ["C", 0.1667, 0.3333, 0.1626], ["C", 0.3333, 0.6667, 0.1626], ["C", 0.3333, 0.1667, 0.1626], ["C", 0.5, 0.5, 0.1626], ["C", 0.6667, 0.8333, 0.1626], ["C", 0.5, 1.0, 0.1626], ["C", 0.6667, 0.3333, 0.1626], ["C", 0.8333, 0.6667, 0.1626], ["C", 0.8333, 0.1667, 0.1626], ["Si", 1.0, 0.5, 0.2002], ["Si", 0.1667, 0.8333, 0.2002], ["Si", 0.0, 0.0, 0.2002], ["Si", 0.1667, 0.3333, 0.2002], ["Si", 0.3333, 0.6667, 0.2002], ["Si", 0.3333, 0.1667, 0.2002], ["Si", 0.5, 0.5, 0.2002], ["Si", 0.6667, 0.8333, 0.2002], ["Si", 0.5, 1.0, 0.2002], ["Si", 0.6667, 0.3333, 0.2002], ["Si", 0.8333, 0.6667, 0.2002], ["Si", 0.8333, 0.1667, 0.2002], ["C", 0.1667, 0.6667, 0.2128], ["C", 0.3333, 0.0, 0.2128], ["C", 0.1667, 0.1667, 0.2128], ["C", 0.3333, 0.5, 0.2128], ["C", 0.5, 0.8333, 0.2128], ["C", 0.5, 0.3333, 0.2128], ["C", 0.6667, 0.6667, 0.2128], ["C", 0.8333, 0.0, 0.2128], ["C", 0.6667, 0.1667, 0.2128], ["C", 0.8333, 0.5, 0.2128], ["C", 0.0, 0.8333, 0.2128], ["C", 0.0, 0.3333, 0.2128], ["H", 0.1667, 0.6667, 0.234], ["H", 0.3333, 0.0, 0.234], ["H", 0.1667, 0.1667, 0.234], ["H", 0.3333, 0.5, 0.234], ["H", 0.5, 0.8333, 0.234], ["H", 0.5, 0.3333, 0.234], ["H", 0.6667, 0.6667, 0.234], ["H", 0.8333, 0.0, 0.234], ["H", 0.6667, 0.1667, 0.234], ["H", 0.8333, 0.5, 0.234], ["H", 0.0, 0.8333, 0.234], ["H", 0.0, 0.3333, 0.234], ["Ba", 0.6832, 0.0918, 0.8456], ["Al", 0.6767, 0.7488, 0.8897], ["O", 0.6709, 0.3362, 0.5775], ["O", 0.62, 0.6535, 0.9197], ["O", 0.6709, 0.8381, 0.967], ["O", 0.7268, 0.1149, 0.728], ["O", 0.7257, 0.0412, 0.9202], ["O", 0.5167, 0.8562, 0.6264], ["Ba", 0.0315, 0.7026, 0.6123], ["Ba", 0.6894, 0.4227, 0.7236], ["O", 0.1612, 0.5379, 0.791], ["Al", 0.3947, 0.2355, 0.7807], ["O", 0.8712, 0.0061, 0.7655], ["Ba", 0.1101, 0.9711, 0.732], ["O", 0.2248, 0.8762, 0.7633], ["O", 0.4568, 0.6982, 0.774], ["Al", 0.0744, 0.3182, 0.8626], ["O", 0.3016, 0.2189, 0.7074], ["O", 0.7278, 0.2557, 0.8062], ["Ba", 0.3747, 0.0565, 0.6794], ["O", 0.5145, 0.5259, 0.9678], ["Ba", 0.1479, 0.9713, 0.9339], ["Al", 0.7299, 0.6642, 0.6488], ["Ba", 0.5441, 0.9921, 0.7711], ["O", 0.9932, 0.0055, 0.969], ["O", 0.8136, 0.7874, 0.6221], ["O", 0.5233, 0.9961, 0.9668], ["Al", 0.6659, 0.3482, 0.7862], ["O", 0.161, 0.851, 0.5773], ["O", 0.1554, 0.4795, 0.6498], ["Al", 0.8768, 0.0603, 0.9027], ["O", 0.0318, 0.1567, 0.9229], ["O", 0.9444, 0.503, 0.7035], ["O", 0.1666, 0.8136, 0.968], ["O", 0.8888, 0.7247, 0.7128], ["O", 0.1563, 0.8076, 0.6889], ["O", 0.1443, 0.3196, 0.969], ["O", 0.1371, 0.3017, 0.5778], ["Ba", 0.8413, 0.4071, 0.9307], ["Ba", 0.2926, 0.4858, 0.6085], ["Al", 0.5832, 0.7439, 0.8435], ["O", 0.7103, 0.8867, 0.824], ["O", 0.1459, 0.6484, 0.92], ["Ba", 0.9714, 0.3039, 0.6792], ["O", 0.5328, 0.3883, 0.7996], ["Al", 0.2224, 0.9026, 0.7982], ["O", 0.5631, 0.8139, 0.8746], ["O", 0.026, 0.4496, 0.8561], ["O", 0.6233, 0.6474, 0.7346], ["O", 0.6565, 0.6455, 0.8599], ["Al", 0.4626, 0.6528, 0.7405], ["Ba", 0.2586, 0.6622, 0.8742], ["O", 0.8244, 0.1508, 0.5772], ["Ba", 0.9417, 0.0412, 0.6034], ["Al", 0.671, 0.9977, 0.9525], ["O", 0.8141, 0.1103, 0.6404], ["Al", 0.8723, 0.0812, 0.7351], ["O", 0.7952, 0.9353, 0.7105], ["Ba", 0.8351, 0.3216, 0.611], ["O", 0.305, 0.1629, 0.5769], ["O", 0.5211, 0.5229, 0.5777], ["Al", 0.7403, 0.7479, 0.7078], ["O", 0.535, 0.2284, 0.762], ["O", 0.5085, 0.9989, 0.5772], ["Al", 0.6661, 0.6743, 0.953], ["O", 0.4147, 0.6266, 0.8288], ["Ba", 0.972, 0.9594, 0.8427], ["O", 0.8229, 0.6743, 0.5771], ["Ba", 0.4011, 0.3827, 0.8432], ["O", 0.1185, 0.238, 0.8357], ["O", 0.4869, 0.8103, 0.7238], ["O", 0.8358, 0.1506, 0.9681], ["Ba", 0.4813, 0.2761, 0.6101], ["O", 0.0473, 0.8181, 0.8128], ["Al", 0.0018, 0.1617, 0.9561], ["O", 0.3081, 0.093, 0.8035], ["O", 0.2733, 0.2649, 0.762], ["O", 0.0147, 0.511, 0.9682], ["O", 0.309, 0.5016, 0.7267], ["O", 0.3124, 0.159, 0.9653], ["Ba", 0.1237, 0.6226, 0.743], ["O", 0.5633, 0.1464, 0.6419], ["Al", 0.6357, 0.9557, 0.7083], ["Ba", 0.3196, 0.447, 0.9303], ["O", 0.9103, 0.1624, 0.8738], ["O", 0.8645, 0.6226, 0.6593], ["O", 0.3554, 0.6966, 0.5781], ["O", 0.6509, 0.6895, 0.6777], ["O", 0.6543, 0.8196, 0.5788], ["Al", 0.6772, 0.6638, 0.5969], ["O", 0.8584, 0.8923, 0.8933], ["O", 0.0484, 0.2216, 0.7274], ["O", 0.5868, 0.5503, 0.6268], ["O", 0.2389, 0.4104, 0.8812], ["O", 0.3186, 0.656, 0.9671], ["Al", 0.6249, 0.0211, 0.6447], ["O", 0.6789, 0.3334, 0.9662], ["O", 0.5681, 0.9641, 0.6781], ["O", 0.8197, 0.6748, 0.966], ["O", 0.8055, 0.5033, 0.7709], ["Al", 0.2466, 0.3121, 0.7289], ["Ba", 0.0579, 0.2618, 0.7883], ["Al", 0.3367, 0.6682, 0.801], ["O", 0.0104, 0.5101, 0.5786], ["Al", 0.1695, 0.6628, 0.9537], ["O", 0.3347, 0.8299, 0.8107], ["Ba", 0.7436, 0.7301, 0.7821], ["Al", 0.5084, 0.8529, 0.5919], ["Ba", 0.9594, 0.5459, 0.8172], ["Ba", 0.384, 0.6709, 0.6723], ["Al", 0.9733, 0.6658, 0.6881]]}, "definitions": "The barrier for holes is the channel's valence edge less the insulator's, and that for electrons is the insulator's conduction edge less the channel's. By our own rule, the glass's valence edge passes over one filled level for every 20 anions, which in oxides usually puts it 0.2 to 0.7 eV under the highest, and with nitrogen can put it further. Its conduction edge passes over up to as many empty levels that are spread over fewer than ten atoms.", "run_times": ["r²SCAN and HSE06 on the channel's crystal (8 atoms): 8 s on 16 vCPUs (Intel Xeon).", "melt, quench and vibrations of the glass with PET-MAD, 6 runs (108 atoms): 2,791 to 3,076 s each on 4 vCPUs (AMD EPYC).", "r²SCAN relaxation of the glass in the DFT code, 6 runs (108 atoms): 156 to 1,293 s each on 16 vCPUs (AMD EPYC, Intel Xeon).", "levels of the glass in the DFT code, once with HSE06 and twice with dielectric-dependent PBE0, 6 runs (108 atoms): 213 to 535 s each on 16 vCPUs (AMD EPYC, Intel Xeon).", "melt and quench of the insulator on the channel with PET-MAD, 10 runs (279 atoms): 1,095 to 4,038 s each on 16 vCPUs (AMD EPYC, Intel Xeon).", "r²SCAN relaxation of the stack in the DFT code, 10 runs (375 atoms): 244 to 581 s each on 16 vCPUs (AMD EPYC, Intel Xeon)."]}